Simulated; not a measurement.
{"formula": "CsKBeBr4", "space_group": "P2_1/m", "property": "relaxed structure and formation energy", "method": {"name": "r²SCAN+rVV10", "program": "dft"}, "notes": ["A learned potential took the relaxation's first steps, and DFT finished it. No distortion of lower symmetry was looked for, except any that an order of spins or orbitals brings, so the crystal may be unstable against one.", "The hull is built from a list of measured and predicted phases of these elements, in the same method. Most of those were relaxed by a learned potential and then loosely by DFT, which in a few left the potential's cell as it was.", "A label such as Br1 counts that element's sites, in the structure's order.", "The formation energy is relative to bcc Cs, bcc K, hcp Be and solid Br₂.", "Our list of phases has no other structure of this formula, so none was compared.", "The gap of a halide in r²SCAN+rVV10 is typically 25 to 35% too narrow, by our tests."], "structure": {"cell": {"a": 6.553, "b": 7.272, "c": 9.724, "beta": 106.2}, "sites": [["Cs", "2e", 0.2444, 0.25, 0.3982], ["K", "2e", 0.6697, 0.25, 0.9707], ["Be", "2e", 0.1282, 0.25, 0.7848], ["Br", "2e", 0.1789, 0.25, 0.02], ["Br", "2e", 0.7928, 0.25, 0.6667], ["Br", "4f", 0.2817, 0.0027, 0.7323]], "relaxed_in": "r²SCAN+rVV10", "before_relaxation": {"source": "a calculated one from the Alexandria database", "space_group": "P2_1/m", "cell": {"a": 6.963, "b": 7.484, "c": 10.138, "beta": 109.61}, "sites": [["Cs", "2e", 0.2284, 0.25, 0.4046], ["K", "2e", 0.6714, 0.25, 0.9675], ["Be", "2e", 0.1137, 0.25, 0.7913], ["Br", "2e", 0.1771, 0.25, 0.0205], ["Br", "2e", 0.785, 0.25, 0.6728], ["Br", "4f", 0.2604, 0.0112, 0.7393]]}}, "values": {"formation_energy_eV_per_atom": -1.718, "energy_above_hull_meV_per_atom": 0, "cohesive_energy_eV_per_atom": 3.36, "band_gap_eV": 5.34, "gap_is_direct": false, "least_direct_gap_eV": 5.39, "density_g_per_cm3": 3.74, "volume_Å3_per_atom": 31.78, "magnetic_order": "none", "dimensions_of_bonding": 3, "is_polar": false, "nearest_neighbours_Å": {"Be–Br": 2.18, "K–Br": 3.24, "Cs–Br": 3.58}, "neighbours": {"Cs": "10 Br at 3.58 to 4.10 Å and 1 Be at 4.04 Å [1 more Br at 4.46 Å]", "K": "9 Br at 3.24 to 3.76 Å and 1 Be at 3.50 Å", "Be": "4 Br (1 at 2.18, 2 at 2.19 and 1 at 2.22 Å) [BeBr₄ tetrahedron]", "Br1": "1 Be at 2.22 Å, 4 K (1 at 3.24, 1 at 3.38 and 2 at 3.76 Å) and 1 Cs at 3.58 Å", "Br2": "1 Be at 2.18 Å, 1 K at 3.27 Å and 3 Cs (2 at 3.69 and 1 at 3.81 Å)", "Br3": "1 Be at 2.19 Å, 2 K at 3.36 and 3.43 Å and 3 Cs (1 at 3.66, 1 at 3.80 and 1 at 4.10 Å)"}, "lowest_mixture_of_other_formulas": [{"formula": "Cs2BeBr4", "space_group": "Pnma", "share_of_atoms": 0.5, "formation_energy_eV_per_atom": -1.754, "structure_is_by_analogy": true}, {"formula": "K2BeBr4", "space_group": "P2_1/m", "share_of_atoms": 0.5, "formation_energy_eV_per_atom": -1.668, "structure_is_by_analogy": true}], "energy_above_that_mixture_meV_per_atom": -7}, "notes_on_the_results": {"notes": ["No moments survive from a start with parallel spins.", "The band gap is indirect, from a point near k = (0.46, 0, −0.24) to Γ. The least direct gap lies at Γ. Here k is in the reciprocal axes of the conventional cell."], "on_the_method": {"known_error": "On compounds with a large volume per atom in our tests, it missed measured formation enthalpies by 0.06 eV per atom and volumes by 1.7% on average. Its competing phases and elements may have used any of our builds. Put on one zero, their energies agreed within 0.13 meV per atom in nine of ten, but about one magnetic run in fifty ended in another state."}}, "run_times": {"relaxation_and_ground_state": ["The learned potential PET-MAD, first guess at the structure, which DFT may not use (14 atoms): 17 s on 4 vCPUs (Intel Xeon).", "r²SCAN+rVV10 single point (14 atoms, 24 k-points, spin-polarised): 16 s on 4 vCPUs (AMD EPYC).", "r²SCAN+rVV10 single point (14 atoms, 90 k-points): 6 s on 16 vCPUs (AMD EPYC).", "r²SCAN+rVV10 relaxation (14 atoms, 24 k-points, 6 steps): 9 s on 16 vCPUs (AMD EPYC).", "r²SCAN+rVV10 single point with band energies, 3 runs (14 atoms, 24 k-points): from 6 s (bands at 36 k-points) to 7 s (bands at 79 k-points) on 16 vCPUs (AMD EPYC), summing to 19 s.", "r²SCAN+rVV10 single point with band energies (14 atoms, 24 k-points, bands at 10 k-points): 22 s on 4 vCPUs (Intel Xeon).", "Together these used 13 vCPU-minutes."]}}